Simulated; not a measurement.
{"formula": "K2MnSe3", "space_group": "C2/c", "property": "relaxed structure and formation energy", "method": {"name": "r²SCAN+rVV10", "program": "dft"}, "notes": ["A learned potential took the relaxation's first steps, and DFT finished it. No distortion of lower symmetry was looked for, except any that an order of spins or orbitals brings, so the crystal may be unstable against one.", "The hull is built from a list of measured and predicted phases of these elements, in the same method. Most of those were relaxed by a learned potential and then loosely by DFT, which in a few left the potential's cell as it was.", "In our tests the cohesive energies of 22 transition metals missed by 0.4 eV per atom on average, and a compound carries its elements' errors in proportion.", "A label such as Se1 counts that element's sites, in the structure's order.", "The formation energy is relative to bcc K, antiferromagnetic δ-Mn (lower in r²SCAN+rVV10 than its usual form) and trigonal Se.", "Our list of phases has no other structure of this formula, so none was compared.", "r²SCAN+rVV10 can give a metal moments that are too large, or that the real one lacks, and can choose the wrong order."], "caution": "Some of these results are doubtful; see the notes after them.", "values": {"formation_energy_eV_per_atom": -1.026, "energy_above_hull_meV_per_atom": 83, "cohesive_energy_eV_per_atom": 3.26, "band_gap_eV": 0.0, "states_at_fermi_level_per_eV_per_atom": 0.12, "unenhanced_sommerfeld_coefficient_mJ_per_K2_per_mol_of_atoms": 0.28, "density_g_per_cm3": 3.64, "volume_Å3_per_atom": 28.17, "magnetic_order": "ferromagnetic", "kind_of_order_is_decided_in_this_method": true, "net_moment_μB_per_formula_unit": 3.0, "dimensions_of_bonding": 3, "is_polar": false, "nearest_neighbours_Å": {"Mn–Se": 2.37, "K–Se": 3.28}, "neighbours": {"K": "7 Se (6 at 3.28 to 3.43 and 1 at 4.02 Å), 1 K at 3.67 Å and 2 Mn at 4.03 and 4.10 Å [2 more Se at 4.47 to 4.59 Å]", "Mn": "5 Se (1 at 2.37, 2 at 2.42 and 2 at 2.45 Å) [MnSe₅ square pyramid]", "Se1": "1 Mn at 2.37 Å and 6 K (2 at 3.31, 2 at 3.43 and 2 at 4.02 Å)", "Se2": "2 Mn at 2.42 and 2.45 Å (92° apart) and 4 K at 3.28 to 3.39 Å"}, "shortest_distances_of_other_pairs_Å": {"Mn–Mn": 3.51}, "lowest_mixture_of_other_formulas": [{"formula": "K2Se3", "space_group": "Cmc2_1", "share_of_atoms": 0.417, "formation_energy_eV_per_atom": -0.957, "structure_is_from": "the Materials Project"}, {"formula": "K2Mn3Se4", "space_group": "Ibam", "share_of_atoms": 0.375, "formation_energy_eV_per_atom": -1.179, "structure_is_by_analogy": true}, {"formula": "K2MnSe2", "space_group": "Ibam", "share_of_atoms": 0.208, "formation_energy_eV_per_atom": -1.286, "structure_is_from": "the Materials Project"}], "energy_above_that_mixture_meV_per_atom": 83}, "structure": {"cell": {"a": 11.98, "b": 8.701, "c": 6.497, "beta": 93.27}, "sites": [["K", "8f", 0.151, 0.1645, 0.2137], ["Mn", "4e", 0, 0.5762, 0.25], ["Se", "4e", 0, 0.848, 0.25], ["Se", "8f", 0.1398, 0.4798, 0.5005]], "relaxed_in": "r²SCAN+rVV10", "before_relaxation": {"source": "a calculated one from the Alexandria database", "space_group": "C2/c", "cell": {"a": 12.412, "b": 8.789, "c": 6.538, "beta": 93.71}, "sites": [["K", "8f", 0.1516, 0.1627, 0.2154], ["Mn", "4e", 0, 0.5783, 0.25], ["Se", "4e", 0, 0.8466, 0.25], ["Se", "8f", 0.1348, 0.4822, 0.5029]]}}, "notes_on_the_results": {"notes": ["The states at the Fermi level are averaged over about 0.1 eV. Its bands overlap so little that this average may be what gives it most of them, so they and the Sommerfeld coefficient are only rough.", "Through its 5 Se, Mn shares edges with 2 Mn. That count leaves out K.", "The relaxed crystal is itself among the listed phases, one from Alexandria.", "It has no gap, as the valence and conduction bands overlap, by at least 0.05 eV.", "Its bands, in r²SCAN+rVV10, touch or overlap only slightly, and that functional can close a real gap."], "on_the_method": {"known_error": "On compounds with a large volume per atom in our tests, it missed measured formation enthalpies by 0.06 eV per atom and volumes by 1.7% on average. Its competing phases and elements may have used any of our builds. Put on one zero, their energies agreed within 0.13 meV per atom in nine of ten, but about one magnetic run in fifty ended in another state."}}, "run_times": {"relaxation_and_ground_state": ["The learned potential PET-OMat, first guess at the structure, which DFT may not use (12 atoms): 11 s on 4 vCPUs (AMD EPYC).", "r²SCAN+rVV10 single point (12 atoms, 30 k-points, spin-polarised): 20 s on 4 vCPUs (Intel Xeon).", "r²SCAN+rVV10 single point, 16 runs (spin-polarised): from 10 s (12 atoms, 96 k-points, light settings) to 52 s (24 atoms, 144 k-points) on 16 vCPUs (Intel Xeon), summing to 6.7 min.", "r²SCAN+rVV10 relaxation (12 atoms, 60 k-points, spin-polarised, 6 steps): 19 s on 16 vCPUs (Intel Xeon).", "r²SCAN+rVV10 single point with band energies, 4 runs (12 atoms, 288 k-points, spin-polarised): from 28 s (bands at 33 k-points) to 74 s (bands at 69 k-points) on 16 vCPUs (Intel Xeon), summing to 3.4 min.", "Together these used 2.8 vCPU-hours."]}}